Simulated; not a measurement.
{"formula": "CeNi9Ge4", "space_group": "I4/mcm", "property": "magnetic moments under pressure", "method": {"name": "r²SCAN, from cells of slightly less and more volume with the shape and atoms relaxed, at 0 K", "program": "dft", "known_error": "In our tests of r²SCAN on three strongly magnetic metals, the net moment's fall with pressure was within 12% of the measured one in two of them, but three times too small in YFe₂, and in 29 crystals whose d ln m/d ln V was 1 or more, another meta-GGA found no magnetic order in half, and typically differed by a factor of two in the rest."}, "notes": ["The remaining notes are on the crystal's structure and ground state.", "r²SCAN leaves the 4f electron of trivalent Ce at the Fermi level, which can make an insulator a metal. A partly filled 4f shell has several states in r²SCAN, and a calculation can end in one that is up to 0.1 eV per atom above the lowest.", "r²SCAN can give a metal moments that are too large, or that the real one lacks, and can choose the wrong order."], "caution": "Some of these results are doubtful; see the notes after them.", "values": {"log_moment_slope_with_log_volume": 1.17, "hydrostatic_bulk_modulus_GPa": 171}, "structure": {"cell": {"a": 7.895, "c": 11.656}, "sites": [["Ce", "4a", 0, 0, 0.25], ["Ni", "4d", 0, 0.5, 0], ["Ni", "16k", 0.0671, 0.2048, 0], ["Ni", "16l", 0.1243, 0.6243, 0.3184], ["Ge", "16l", 0.1738, 0.6738, 0.1214]], "relaxed_in": "r²SCAN", "starting_structure": "a calculated one from the Materials Project"}, "ground_state": {"method": "r²SCAN", "program": "dft", "energy_above_hull_meV_per_atom": 13, "magnetic_order": "antiferromagnetic", "kind_of_order_is_decided_in_this_method": false}, "notes_on_the_results": {"notes": ["With 2% less and more volume (steps of 0.02 in ln V), and the shape and atoms relaxed, in the same magnetic order, the pressure changes by +3.59 and −3.26 GPa, which is a bulk modulus of 171 GPa. Each 1% of volume changes a by 0.31% and c by 0.39%.", "The integral of the spin density's size, which is 0.08 μB per atom, changes by −2.47% when squeezed and by +2.20% when stretched, so d ln m/d ln V is 1.17.", "Its elastic constants didn't settle whether the structure is mechanically stable, and these results are for it with its symmetry kept.", "The remaining notes are on the crystal's structure and ground state.", "The magnetic order is undecided, since the lowest states are too close to rank with confidence."]}, "run_times": {"this_property": ["r²SCAN relaxation in a fixed cell, 6 runs (56 atoms, 150 k-points, spin-polarised): from 22 min (1 step) to 49 min (3 steps) on 16 vCPUs (Intel Xeon), summing to 3.6 h.", "r²SCAN relaxation in a fixed cell (56 atoms, 150 k-points, spin-polarised, 5 steps): 5.2 h on 32 vCPUs (Intel Xeon).", "r²SCAN relaxation in a fixed cell, with its SCF unconverged (56 atoms, 150 k-points, spin-polarised): 47 min on 16 vCPUs (Intel Xeon).", "Together these used 235 vCPU-hours."]}}